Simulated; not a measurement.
{"material": "amorphous SiO₂/largely crystalline HfO₂ with an oxide layer of 50% Dy and 50% Sm", "family": "dipole layers between amorphous silica and largely crystalline hafnia", "design": {"dopant": "Dy", "codopant": "Sm", "share": 50}, "added_cations_1e14_per_cm2": {"Dy": 3.63, "Sm": 3.63}, "method": "Learned potentials made this structure. NEP89 quenched the two films, and PET-MAD relaxed them, and then, with every mass set to 25 u, melted the middle of the stack at 5000 K, held it at 3200 K for 4.5 ps, cooled it to 1400 K in 9 ps and then to 100 K, and relaxed it. r²SCAN in our DFT code at 500 eV (PAW, Γ point, dipole correction) then relaxed it for up to 12 steps, towards 0.12 eV/Å. Atoms tagged 0 stayed where the potentials put them, and those tagged 2 moved as one body. The undoped stacks' and crystalline oxides' values were calculated beforehand in our DFT code, with the same PAW files. A threshold shift is the vacuum step of a blank, which is the same stack with a layer of HfO₂, less this stack's. The learned potential is poor for open 4f shells, so it melted Y in place of Dy, and only the DFT relaxation tells the two apart. There Dy is trivalent, with its 4f electrons held in the core, so their levels are left out of the gap. The learned potential is poor for open 4f shells, so it melted Y in place of Sm, and only the DFT relaxation tells the two apart. There Sm is trivalent, with its 4f electrons held in the core, so their levels are left out of the gap.", "check_against_measurements": "This method missed its check: for six elements, differences between mean shifts were 0.32 V off, where 0.25 was allowed and predicting no change gives 0.44. That supports a large change's direction, and not its size. The other quantities are unchecked. Measured with Dy alone, in other stacks: about −0.25 V from a 1 nm cap, of which an unknown share reached the interface (Van Elshocht et al., Journal of Vacuum Science and Technology B 27, 209, 2009). No measured shift was compared for Sm.", "limits": "There is no silicon channel, gate metal or fixed charge, and the layer was put at the interface by hand. The potentials have no explicit long-range electrostatics. PET-MAD's energies favour large dipoles more than r²SCAN's do, so it probably exaggerates differences between layers. The slab's free faces can set its gap. The melt's height is fixed by an assumed volume for each oxide, which the added thickness mostly repeats.", "note": "This is one small glass. Its step scatters from glass to glass by 0.6 to 1.2 V, depending on the layer, so only the mean of many is a prediction. A state's shares are as our DFT code divides it among the atoms, and another division would give other shares.", "caution": "Some of these results are doubtful; see the notes after them.", "zero_of_the_shifts": "The blank only adds HfO₂ to HfO₂, which should shift nothing, yet its vacuum step lies 0.26 ± 0.05 V from that of the stack with no layer, for an unknown cause. So the zero of these shifts is unsure by about that much, and those from the blank were mostly more negative than the measured ones.", "threshold_shift_of_all_cells_V": {"mean": -0.524, "standard_error": 0.077, "cells": 128, "mean_from_the_stack_with_no_layer": -0.259}, "r2SCAN": {"vacuum_step_hafnia_less_silica_eV": -1.5, "slab_gap_eV": 3.606, "highest_filled_state_shares": {"Si": 0.01, "O": 0.94, "Hf": 0.0, "Dy": 0.02, "Sm": 0.02}, "lowest_empty_state_shares": {"Si": 0.0, "O": 0.5, "Hf": 0.41, "Dy": 0.02, "Sm": 0.06}, "threshold_shift_V": -0.279, "largest_force_left_eV_per_angstrom": 0.257, "dopants": {"Dy": {"effective_coordination_number": 5.33, "oxygen_bond_angstrom": 2.246, "share_of_its_oxygens_on_Si": 0.57, "share_of_its_oxygens_on_Hf": 0.48}, "Sm": {"effective_coordination_number": 5.42, "oxygen_bond_angstrom": 2.344, "share_of_its_oxygens_on_Si": 0.48, "share_of_its_oxygens_on_Hf": 0.57}}, "Si_O_Si_bridges": 40, "oxygens_on_one_Si": 16, "O_O_bonds": 0}, "structure_from_the_learned_potentials": {"cell_angstrom": [10.5, 10.5, 29.0], "elements": "Si O O Si O O O O O O O O O O Si O O O O Si O Si O Si O O O Si O O Si O Si Si O O O O O Si O O Si Si Si Si Si O O O O O O Si Si O O O Si Si Si Si O O O O O O Si Si O O O O O Hf O O Hf Hf O O O Hf Hf O Hf O Hf O O Hf O O O O O O O O O O Hf Hf O Hf O Hf Hf Hf O O Hf O O O O O O O O Hf O O O O O O Hf O O Hf O Hf Hf O Hf O Hf Hf Hf O O O O O O O O Dy O O Dy O O O Dy O Sm Dy Sm Sm Sm O", "tags": "01100000110010110111111101010010011001101110101111100110110000110000011012222112121222122211122222122121112111112111221112112121122211112221212211111111111111111111", "positions_angstrom": [[5.218, 5.362, 7.83], [3.049, 7.284, 10.59], [9.038, 3.416, 9.14], [4.324, 3.213, 5.942], [1.137, 1.319, 5.757], [6.629, 0.207, 5.96], [0.399, 10.289, 7.912], [4.559, 6.758, 7.272], [1.067, 1.902, 10.105], [7.168, 2.594, 16.345], [2.836, 3.386, 5.3], [2.194, 7.564, 6.487], [1.033, 8.595, 9.739], [7.838, 1.337, 8.077], [1.728, 3.048, 9.232], [0.649, 7.068, 11.753], [4.456, 1.588, 6.07], [9.003, 9.057, 9.647], [5.392, 6.822, 11.694], [8.406, 1.487, 16.448], [5.122, 5.59, 9.473], [4.807, 9.448, 9.128], [4.747, 10.031, 10.648], [6.558, 2.623, 11.673], [0.028, 6.51, 5.339], [0.646, 2.443, 13.444], [10.154, 7.907, 7.492], [1.747, 8.133, 11.115], [5.563, 3.87, 5.065], [4.366, 4.037, 7.364], [9.863, 6.11, 11.734], [4.326, 9.26, 6.119], [7.028, 4.199, 5.767], [9.838, 4.788, 8.948], [2.147, 9.317, 12.086], [3.38, 8.829, 8.484], [7.637, 2.713, 5.976], [5.953, 8.322, 9.1], [6.1, 1.175, 12.236], [1.472, 2.885, 6.036], [3.31, 5.012, 11.518], [7.258, 9.463, 11.438], [7.946, 6.651, 14.094], [0.607, 7.782, 6.169], [3.772, 3.43, 11.244], [0.201, 0.11, 6.29], [8.769, 10.072, 10.984], [5.208, 9.488, 13.274], [10.296, 4.81, 12.542], [7.791, 3.127, 12.504], [8.464, 6.706, 12.446], [1.792, 2.91, 7.628], [9.182, 0.542, 5.979], [4.219, 6.212, 10.801], [8.117, 2.137, 9.409], [9.522, 5.233, 7.389], [9.28, 5.886, 10.129], [0.882, 4.505, 9.362], [10.381, 8.952, 8.725], [7.81, 1.194, 6.475], [5.103, 0.162, 6.512], [3.623, 8.076, 7.058], [3.298, 3.198, 9.721], [6.738, 2.626, 10.051], [5.194, 0.178, 8.119], [0.514, 9.245, 5.455], [6.644, 5.122, 7.062], [0.252, 3.848, 5.563], [9.777, 5.136, 5.801], [5.749, 10.131, 11.943], [2.938, 2.559, 12.284], [8.309, 4.967, 5.08], [0.227, 4.531, 20.192], [5.512, 8.465, 22.11], [5.513, 5.746, 21.925], [2.015, 7.001, 23.507], [2.014, 5.747, 21.925], [7.388, 7.052, 20.155], [7.15, 3.228, 18.394], [5.51, 1.745, 23.499], [7.285, 4.529, 20.185], [3.76, 0.452, 23.863], [8.961, 7.51, 15.016], [7.261, 9.583, 22.396], [0.262, 4.338, 22.413], [2.009, 3.22, 22.117], [2.171, 5.982, 16.411], [7.258, 2.893, 23.933], [9.009, 1.745, 23.501], [9.012, 3.224, 22.12], [8.95, 9.685, 18.465], [3.857, 8.672, 17.848], [2.481, 7.328, 18.753], [7.261, 8.147, 23.929], [2.005, 0.497, 21.912], [9.016, 5.752, 21.932], [9.008, 0.498, 21.912], [2.014, 8.467, 22.109], [5.269, 1.977, 18.07], [0.259, 2.892, 23.934], [5.51, 0.494, 21.911], [2.151, 9.883, 18.134], [3.762, 4.335, 22.406], [2.042, 0.689, 19.693], [2.224, 4.691, 18.069], [5.664, 5.86, 19.828], [3.763, 8.149, 23.928], [1.822, 5.828, 19.844], [3.767, 3.282, 18.7], [9.437, 6.078, 16.342], [7.163, 9.81, 20.309], [5.509, 4.513, 18.302], [5.512, 6.999, 23.508], [8.882, 4.527, 18.004], [3.757, 4.835, 20.23], [2.306, 2.093, 18.042], [7.258, 0.451, 23.868], [3.765, 5.704, 23.88], [7.193, 1.85, 19.889], [8.334, 5.179, 14.779], [4.258, 9.511, 15.996], [3.763, 9.584, 22.392], [3.779, 7.14, 16.496], [8.678, 7.095, 17.984], [7.263, 5.704, 23.886], [3.833, 9.857, 20.173], [9.013, 8.47, 22.118], [0.342, 9.879, 20.286], [9.017, 5.797, 19.731], [5.512, 3.22, 22.114], [0.27, 5.705, 23.889], [2.008, 1.745, 23.5], [5.726, 9.904, 18.145], [5.451, 0.662, 19.816], [9.092, 0.67, 19.803], [0.132, 7.004, 19.88], [0.264, 9.586, 22.394], [0.257, 0.451, 23.869], [9.015, 7.002, 23.514], [7.275, 8.512, 18.752], [7.261, 4.338, 22.411], [5.282, 3.597, 11.743], [3.76, 2.893, 23.929], [0.267, 8.148, 23.928], [8.718, 1.09, 10.461], [6.417, 6.994, 14.304], [0.638, 7.198, 16.643], [7.704, 0.107, 16.069], [3.766, 1.963, 20.184], [9.262, 3.299, 13.98], [5.386, 7.467, 18.695], [8.795, 1.798, 18.032], [1.815, 4.254, 13.242], [0.272, 1.779, 19.608], [2.757, 5.756, 14.533], [9.916, 10.048, 12.044], [7.106, 7.317, 10.485], [0.43, 4.673, 15.955], [0.307, 3.055, 17.698], [0.382, 8.564, 18.413], [4.477, 7.781, 14.392], [5.642, 0.592, 16.232], [1.222, 0.881, 12.012], [9.757, 2.017, 15.783]]}, "structure_after_r2SCAN": {"cell_angstrom": [10.5, 10.5, 29.0], "elements": "Si O O Si O O O O O O O O O O Si O O O O Si O Si O Si O O O Si O O Si O Si Si O O O O O Si O O Si Si Si Si Si O O O O O O Si Si O O O Si Si Si Si O O O O O O Si Si O O O O O Hf O O Hf Hf O O O Hf Hf O Hf O Hf O O Hf O O O O O O O O O O Hf Hf O Hf O Hf Hf Hf O O Hf O O O O O O O O Hf O O O O O O Hf O O Hf O Hf Hf O Hf O Hf Hf Hf O O O O O O O O Dy O O Dy O O O Dy O Sm Dy Sm Sm Sm O", "tags": "01100000110010110111111101010010011001101110101111100110110000110000011012222112121222122211122222122121112111112111221112112121122211112221212211111111111111111111", "positions_angstrom": [[5.218, 5.362, 7.83], [2.902, 7.081, 10.303], [9.159, 3.308, 9.086], [4.324, 3.213, 5.942], [1.137, 1.319, 5.757], [6.629, 0.207, 5.96], [0.399, 10.289, 7.912], [4.559, 6.758, 7.272], [1.071, 1.818, 10.039], [7.589, 2.231, 15.754], [2.836, 3.386, 5.3], [2.194, 7.564, 6.487], [1.02, 8.721, 9.815], [7.838, 1.337, 8.077], [1.73, 3.004, 9.227], [0.593, 6.906, 11.61], [4.456, 1.588, 6.07], [8.976, 9.027, 9.594], [5.183, 6.864, 11.645], [8.691, 0.99, 15.997], [5.151, 5.571, 9.472], [4.794, 9.458, 9.118], [4.719, 10.03, 10.654], [6.569, 2.703, 11.558], [0.028, 6.51, 5.339], [0.505, 2.289, 13.129], [10.154, 7.907, 7.492], [1.731, 7.944, 11.055], [5.563, 3.87, 5.065], [4.366, 4.037, 7.364], [9.781, 5.991, 11.625], [4.326, 9.26, 6.119], [7.028, 4.199, 5.767], [9.865, 4.728, 8.913], [2.307, 8.891, 12.195], [3.38, 8.829, 8.484], [7.637, 2.713, 5.976], [5.938, 8.337, 9.099], [6.18, 1.225, 12.097], [1.472, 2.885, 6.036], [3.239, 4.936, 11.455], [7.225, 9.404, 11.392], [7.942, 6.586, 13.941], [0.607, 7.782, 6.169], [3.747, 3.367, 11.25], [0.201, 0.11, 6.29], [8.743, 9.999, 10.944], [5.319, 9.672, 13.298], [10.159, 4.699, 12.45], [7.792, 3.248, 12.352], [8.402, 6.651, 12.287], [1.792, 2.91, 7.628], [9.182, 0.542, 5.979], [4.108, 6.124, 10.709], [8.146, 2.119, 9.399], [9.522, 5.233, 7.389], [9.215, 5.8, 10.037], [0.906, 4.478, 9.374], [10.381, 8.952, 8.725], [7.81, 1.194, 6.475], [5.103, 0.162, 6.512], [3.623, 8.076, 7.058], [3.303, 3.11, 9.721], [6.774, 2.744, 9.946], [5.194, 0.178, 8.119], [0.514, 9.245, 5.455], [6.644, 5.122, 7.062], [0.252, 3.848, 5.563], [9.777, 5.136, 5.801], [5.798, 10.186, 11.877], [2.978, 2.468, 12.309], [8.309, 4.967, 5.08], [0.481, 4.059, 19.713], [5.764, 8.001, 21.639], [5.765, 5.282, 21.455], [2.267, 6.536, 23.036], [2.266, 5.282, 21.455], [7.624, 6.598, 19.698], [7.404, 2.799, 17.911], [5.762, 1.281, 23.028], [7.54, 4.066, 19.706], [4.012, -0.012, 23.393], [9.093, 7.335, 14.781], [7.513, 9.118, 21.925], [0.514, 3.873, 21.942], [2.261, 2.756, 21.646], [2.452, 5.705, 16.103], [7.511, 2.428, 23.462], [9.261, 1.281, 23.031], [9.264, 2.759, 21.65], [9.166, 9.267, 18.013], [4.074, 8.321, 17.5], [2.686, 6.837, 18.255], [7.513, 7.682, 23.459], [2.257, 0.032, 21.442], [9.268, 5.287, 21.461], [9.261, 0.034, 21.442], [2.266, 8.003, 21.638], [5.588, 1.579, 17.565], [0.512, 2.427, 23.464], [5.762, 0.03, 21.441], [2.312, 9.433, 17.756], [4.014, 3.871, 21.935], [2.28, 0.252, 19.245], [2.458, 4.224, 17.585], [5.912, 5.415, 19.362], [4.016, 7.684, 23.457], [2.06, 5.343, 19.389], [4.05, 2.822, 18.223], [9.655, 5.776, 15.933], [7.398, 9.363, 19.844], [5.769, 4.103, 17.818], [5.765, 6.534, 23.038], [9.122, 4.134, 17.536], [4.003, 4.361, 19.76], [2.607, 1.614, 17.591], [7.511, -0.014, 23.398], [4.017, 5.239, 23.41], [7.431, 1.425, 19.447], [8.253, 5.071, 14.572], [4.204, 9.238, 15.713], [4.015, 9.119, 21.921], [4.064, 6.803, 16.117], [8.958, 6.706, 17.603], [7.515, 5.239, 23.415], [4.098, 9.391, 19.668], [9.265, 8.005, 21.647], [0.564, 9.44, 19.848], [9.26, 5.36, 19.283], [5.764, 2.755, 21.643], [0.522, 5.24, 23.418], [2.261, 1.281, 23.029], [5.986, 9.469, 17.646], [5.732, 0.227, 19.314], [9.318, 0.23, 19.348], [0.391, 6.536, 19.465], [0.516, 9.121, 21.923], [0.509, -0.014, 23.398], [9.267, 6.538, 23.043], [7.484, 8.085, 18.294], [7.514, 3.873, 21.94], [5.258, 3.612, 11.695], [4.012, 2.428, 23.459], [0.519, 7.684, 23.457], [8.637, 1.04, 10.483], [6.458, 7.063, 14.111], [0.864, 6.846, 16.214], [7.941, -0.346, 15.597], [4.059, 1.512, 19.708], [9.183, 3.09, 13.907], [5.599, 7.05, 18.317], [8.976, 1.348, 17.593], [1.64, 4.122, 13.137], [0.512, 1.32, 19.145], [2.866, 5.594, 14.201], [9.892, 9.906, 11.996], [7.004, 7.223, 10.461], [0.562, 4.326, 15.352], [0.566, 2.614, 17.226], [0.57, 8.125, 18.011], [4.337, 7.629, 13.957], [5.811, 0.171, 15.476], [1.298, 0.67, 11.928], [10.091, 1.476, 15.403]]}, "notes_on_the_results": {"known_limit": "Where our DFT code holds a lanthanide's 4f shell in the core, it uses pslibrary's PAW files with an added f projector. That projector was set by agreement with VASP, so a repeat in VASP isn't wholly independent. "}, "run_times": ["melt and quench of 2 cells with the learned potential PET-MAD, 64 runs (164 atoms): 3,714 to 6,602 s each on 4 vCPUs (AMD EPYC).", "r²SCAN relaxation in our DFT code, 128 runs (164 atoms): 125 to 1,239 s each on 16 vCPUs (AMD EPYC, Intel Xeon).", "HSE06 single point in our DFT code, 4 runs (164 atoms): 522 to 854 s each on 16 vCPUs (AMD EPYC, Intel Xeon)."]}